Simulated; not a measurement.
{"property": "capture of carriers at a defect's level", "host": "Hf₀.₅Zr₀.₅O₂ in hafnia's polar orthorhombic form, with Hf and Zr in alternate (001) planes", "formula": "HfZrO4", "space_group": "Pc", "defect": "Sr on a site of Hf next to Ta on a site of Hf", "symbol": "Sr_Hf–Ta_Hf", "level": "(+1/0)", "series": ["Capture at the levels of Sr_Hf–Ta_Hf in Hf₀.₅Zr₀.₅O₂ in hafnia's polar orthorhombic form, with Hf and Zr in alternate (001) planes", "Capture at the (+1/0) level of Sr_Hf in Hf₀.₅Zr₀.₅O₂ in hafnia's polar orthorhombic form, with Hf and Zr in alternate (001) planes, alone and with a neighbouring defect", "Capture at the (+1/0) level of Ta_Hf in Hf₀.₅Zr₀.₅O₂ in hafnia's polar orthorhombic form, with Hf and Zr in alternate (001) planes, alone and with a neighbouring defect"], "method": "Every value is calculated by DFT, and not measured, in our plane-wave PAW DFT code. Each is under its method's name: the screened hybrid HSE06; DD-r²SCAN, which is r²SCAN with a share of 1/ε∞ = 0.205 of unscreened exact exchange; the middle-range hybrid HISS; or plain r²SCAN, whose gap is too narrow. The cell has 144 sites, on r²SCAN's lattice, with one mean-value k-point and smooth cutoffs centred on 510 eV (HSE06 and HISS) and 540 eV (DD-r²SCAN and r²SCAN). Each charge's start came from a search of many sites, shapes and spins in r²SCAN and HSE06, on an earlier build. HSE06 relaxed those starts. To find two states that a downhill path joins, one charge's structure is then given the other charge and relaxed. Each method relaxed both states at those spins, and followed each along the line through the minima, with closed shells kept unpolarised. Lower electronic states were searched for at both minima's structures, and not at the other points. The points take a looser SCF tolerance than the default, which moved a test's energy by under 0.2 meV. Where the carrier leaves its orbital on the defect, the difference of the two curves is extended as a straight line. Levels have Kumagai and Oba's correction (Phys. Rev. B 89, 195205), and count from that method's own band edges. The ions beyond the cell are added, as a second vibration that a point charge displaces, to the relaxation energies, Huang–Rhys factors, light, barriers and cross-sections. Cross-sections follow Alkauskas, Yan and Van de Walle (Phys. Rev. B 90, 075202), on each method's anharmonic curves. All take HSE06's electron–phonon coupling with the bands within 26 meV of the edge, uncorrected for the cell's charge, and a point charge's Sommerfeld factor at HSE06's harmonic mean mass. That analysis is by our own code. There is no spin–orbit coupling, dispersion term, vibrational entropy or narrowing of the gap by vibrations.", "lab_check": {"result": "This kind missed most of the marks that were set before it was compared with measurements. Only its levels passed. The figures are HSE06's, mostly for Si, Ge and GaN, and no gate oxide or silicon nitride was checked.", "levels": "Passed in HSE06 and DD-r²SCAN, and missed in the other two. 55 of 57 were found, and missed by 0.13 eV on average (10% of the gap), and by up to 0.67. DD-r²SCAN's missed by 0.13, HISS's by 0.18 and r²SCAN's by 0.28. Differences within a host missed by 0.14 eV, which is 90% of their mean size, though those over 0.2 eV had the right sign in 93% of pairs. The only three in oxides (Ga₂O₃ and ZnO) were all about 0.4 eV too shallow (34 to 71% of their depth). HSE06's gaps of GaN and AlN are 8% too narrow, and the other hybrids' 5 to 16% too wide. Oxides' gaps may be further off.", "relaxation_energies": "Missed. 20 were too large by 0.17 eV on average (53% of the measured mean), as an offset and not a factor, and the other hybrids' were larger still. In GaN about 0.07 eV of that comes from how the measured ones are defined. Changes within a host were good to 28%, and those over 0.1 eV had the right sign in 96% of pairs. Ten phonon energies were 37% too low, largely as they leave out the ions beyond the cell.", "light": "Missed. All 16 energies were too low, by 0.45 eV on average (17%; DD-r²SCAN's missed by 12% and HISS's by 11%) and by up to 1.3 in ZnO, though changes over 0.2 eV within a host all had the right sign. Ten widths in GaN were within 11% on average, but their order was unreliable.", "cross_sections": "Missed badly. 30 of 44 got a value. The 16 that release under three times their relaxation energy were off by a median factor of 10, and by up to 10⁵. The other 14 were off by a median factor of about 6,000, and by up to 10¹⁰ or more, nearly all too low, as were all 7 at attractive centres.", "barriers": "Missed. The cross-sections' own had a value for only 11, which missed by 0.02 eV on average, or as much as their size. Of the 16 classical barriers on the curves, 8 were under 0.1 eV, and the rest were 0.12 to 2.3 eV. So a high barrier or a small cross-section here doesn't show that the real capture is slow."}, "known_error": "A random sample, of 69 levels of 25 defects, was repeated in HSE06 in a cell about twice as large, at one k-point. In gaps over 2 eV the levels moved by 0.3% of the gap on average, the relaxation energies by 1.5% of their mean and the barriers by 5% of theirs. In narrower gaps those were 1.3%, 7% and 27%, the last mostly in a few cases. Cross-sections typically moved under twofold, but at worst by over 10⁵ (in Ge). By the later, fuller set of those repeats, about one in nine distances between the minima, and one in seven Huang–Rhys factors, moved by 10% or more. Searching 26 crossings in all coordinates changed their barriers by about 20% of their mean, and lowered 5 by over 0.1 eV. In a small cell, VASP's HSE06 repeated 172 sums of the two relaxation energies to 0.3% of their mean in the wider gaps, and to 0.5% in the narrower. In one more it ended in another electronic state, and was 55% higher. A barrier that rests on an extended curve is rough. Searching 61 defects again, with three times the random moves, found a lower state at 7 of their 183 stable charges (4%).", "definitions": "Q is the mass-weighted distance along the straight line from the higher charge's minimum (x = 0) to the lower's (x = 1). A charge's relaxation energy is its energy at the other's structure above its own minimum. Its phonon energy is from the cell's curvature along Q about that minimum, and its Huang–Rhys factor counts the phonons in its relaxation. A barrier on the curves is the least classical energy at which the two states meet, with the carrier at its band's edge. Tunnelling or a crossing off the line can make a real activation energy far lower, and a repulsive centre's field adds to it. Marcus's is (released − λ)²/4λ, for the mean relaxation energy λ, where the two are within twofold. A capture is inverted if it releases more than the final charge's relaxation energy. Light's energies are vertical ones, between the level and that band's edge. They're given where they lie in the gap and both charges keep the carrier on the defect, and don't show that it glows. A width is at half height, for a Gaussian. It takes one vibration along the line for all those in the cell, and so is narrower than they would give wherever soft and stiff ones both take part. A cross-section is for direct capture by many phonons alone, into one final structure, and is the coefficient over √(3kT/m), with the density-of-states mass. It leaves out capture through excited or hydrogen-like states, other vibrations, Auger capture and light, so a real one can be far larger. The carrier is taken to be in its band, though many oxides trap holes by themselves. A host's atom between the sites, with an empty site beside it, has sometimes just swung aside by about 1 Å, with its bonds whole. A small v is a vacancy.", "notes_with_values_in_HSE06_unless_they_name_another_method": ["In this host HSE06 traps a hole with no defect, about 0.35 eV from its band's edge. So a defect binds one only by as much as its level is deeper than that.", "Some of these results are doubtful; see the notes after them."], "band_gap_eV": {"HSE06": 5.62, "DD-r²SCAN": 6.33, "HISS": 6.49, "r²SCAN": 4.47}, "level_above_valence_band_eV": {"HSE06": 1.28, "DD-r²SCAN": 1.45, "HISS": 1.84, "r²SCAN": 0.25}, "distance_between_the_minima_u½Å": {"HSE06": 7.04, "DD-r²SCAN": 6.89, "HISS": 7.12, "r²SCAN": 7.01}, "longest_move_of_an_atom_Å": {"HSE06": 0.5, "DD-r²SCAN": 0.48, "HISS": 0.55, "r²SCAN": 0.45}, "part_of_each_relaxation_energy_from_ions_beyond_the_cell_eV": 0.29, "states": [{"charge": 1, "net_spin_μB": 0, "structure_in_HSE06": "One Sr lies on a 7-fold site of Hf, with 8 O at 2.33 to 2.87 Å. One Ta lies on a 7-fold site of Hf, with 7 O at 1.85 to 2.26 Å. Those two atoms are 3.77 Å apart. Of the host's other atoms, these have drawn together: O–O from 2.54 to 1.45 Å and Hf–O from 3.28 to 2.31 Å.", "relaxation_is_a_rough_one_from_an_extended_curve_in": "HSE06, DD-r²SCAN and HISS", "relaxation_energy_eV": {"HSE06": 2.5, "DD-r²SCAN": 2.56, "HISS": 3.25, "r²SCAN": 1.11}, "phonon_energy_meV": {"HSE06": 33, "DD-r²SCAN": 34, "HISS": 35, "r²SCAN": 31}, "Huang_Rhys_factor": {"HSE06": 71.0, "DD-r²SCAN": 71.0, "HISS": 87.0, "r²SCAN": 30.0}}, {"charge": 0, "net_spin_μB": 1, "structure_in_HSE06": "One Sr lies on a 7-fold site of Hf, with 8 O at 2.32 to 3.05 Å. One Ta lies on a 7-fold site of Hf, with 7 O at 1.85 to 2.28 Å. Those two atoms are 3.79 Å apart.", "relaxation_is_a_rough_one_from_an_extended_curve_in": "HSE06, DD-r²SCAN, HISS and r²SCAN", "relaxation_energy_eV": {"HSE06": 4.39, "DD-r²SCAN": 4.47, "HISS": 4.86, "r²SCAN": 3.94}, "phonon_energy_meV": {"HSE06": 24, "DD-r²SCAN": 24, "HISS": 24, "r²SCAN": 21}, "Huang_Rhys_factor": {"HSE06": 180.0, "DD-r²SCAN": 180.0, "HISS": 190.0, "r²SCAN": 170.0}}], "electron_capture": {"reaction": "Sr_Hf–Ta_Hf(+1) + e⁻ → Sr_Hf–Ta_Hf(0)", "centre": "attractive", "energy_released_eV": {"HSE06": 4.34, "DD-r²SCAN": 4.89, "HISS": 4.66, "r²SCAN": 4.22}, "barrier_rests_on_an_extended_curve_in": "HSE06, DD-r²SCAN, HISS and r²SCAN", "barrier_on_the_curves_eV": {"HSE06": 0.0, "DD-r²SCAN": 0.01, "HISS": 0.0, "r²SCAN": "0.0 to 0.4, by where the extension begins"}, "Marcus's_barrier_eV": {"HSE06": 0.06, "DD-r²SCAN": 0.13, "HISS": 0.02}, "no_cross_section": "No usable electron–phonon coupling was obtained."}, "hole_capture": {"reaction": "Sr_Hf–Ta_Hf(0) + h⁺ → Sr_Hf–Ta_Hf(+1)", "centre": "neutral", "energy_released_eV": {"HSE06": 1.28, "DD-r²SCAN": 1.45, "HISS": 1.84, "r²SCAN": 0.25}, "Marcus's_barrier_eV": {"HSE06": 0.34, "DD-r²SCAN": 0.31, "HISS": 0.3}, "no_cross_section": "No usable electron–phonon coupling was obtained."}, "agreement_between_methods": {"the_level_lies": {"in the gap's lower half": "HSE06, DD-r²SCAN, HISS and r²SCAN"}, "the_lower_barrier_on_the_curves_is": {"the electron's": "HSE06, DD-r²SCAN and HISS"}, "the_electron's_capture_is": {"not inverted": "HSE06 and HISS", "inverted": "DD-r²SCAN and r²SCAN"}, "the_hole's_capture_is": {"not inverted": "HSE06, DD-r²SCAN, HISS and r²SCAN"}, "range_of_λ_among_the_hybrids_as_percent_of_its_mean": 16}, "atoms_in_HSE06": {"orbital_that_takes_the_carrier": "By Löwdin's projections at x = 0.4 and one k-point, which can make like atoms differ, it has 44% on O13 (mostly p) and 41% on O14 (mostly p), and 9% on the half of the atoms that is furthest from the defect.", "bonds_and_near_distances_that_change_most_Å_from_+1_to_0": ["Hf2–O15 2.314 → 3.106", "O13–O14 1.451 → 2.081", "Hf2–O14 2.630 → 2.213", "O13–Sr1 2.674 → 2.328", "Hf1–O13 2.957 → 3.150", "Zr1–O14 2.380 → 2.192"], "columns": "atom | place at x = 0, in Å from the defect's middle | move to x = 1, in Å | moments at x = 0 and 1, in μB | Bader charges likewise", "nearest_atoms": ["Sr1 | -1.42 -1.24 0.01 | 0.06 -0.11 0.02 | 0.00 0.04 | 1.62 1.61", "Ta1 | 1.42 1.24 -0.01 | -0.01 0.00 0.01 | 0.00 0.00 | 3.09 3.08", "O1 | 0.62 -0.24 -0.79 | 0.02 0.00 -0.01 | 0.00 0.00 | -1.28 -1.27", "O2 | 1.89 0.25 1.69 | -0.01 0.00 0.01 | 0.00 0.00 | -1.34 -1.34", "O3 | 2.37 2.54 -1.24 | 0.00 0.00 0.01 | 0.00 0.00 | -1.35 -1.35", "O4 | 3.15 0.30 -0.65 | 0.00 0.00 0.01 | 0.00 0.00 | -1.35 -1.35", "O5 | 0.06 2.19 1.22 | -0.01 -0.01 -0.01 | 0.00 0.00 | -1.37 -1.37", "O6 | 2.63 2.59 1.25 | -0.01 -0.01 0.01 | 0.00 0.00 | -1.38 -1.38", "O7 | -0.19 2.21 -1.27 | 0.00 0.03 -0.01 | 0.00 0.00 | -1.37 -1.37", "O8 | -2.78 -2.57 1.36 | -0.01 0.00 0.02 | 0.00 0.00 | -1.36 -1.37", "O9 | -0.66 -0.39 2.13 | -0.03 -0.04 0.03 | 0.00 0.00 | -1.33 -1.33", "O10 | -2.96 -2.57 -1.35 | -0.01 -0.01 0.02 | 0.00 0.00 | -1.37 -1.37", "O11 | -0.09 -2.88 -1.32 | 0.02 -0.04 -0.01 | 0.00 0.00 | -1.38 -1.39", "O12 | 0.01 -2.85 1.35 | 0.02 -0.03 0.02 | 0.00 0.01 | -1.36 -1.37", "O13 | -2.51 1.06 -0.82 | 0.31 -0.39 0.07 | 0.00 0.56 | -0.75 -1.00", "Hf1 | -1.22 3.56 0.07 | -0.03 0.00 -0.05 | 0.00 0.00 | 2.78 2.78", "Hf2 | -4.29 1.04 0.35 | 0.28 0.22 -0.27 | 0.00 0.00 | 2.75 2.77", "O14 | -2.71 2.44 -1.20 | -0.13 0.15 -0.02 | 0.00 0.33 | -0.76 -1.18", "O15 | -5.79 -0.24 1.57 | -0.19 -0.21 0.22 | 0.00 0.00 | -1.41 -1.38", "Zr1 | -4.30 3.62 -2.52 | 0.03 0.00 -0.01 | 0.00 0.02 | 2.74 2.74"]}, "curves_in_HSE06": {"columns": "x | Q in u½Å | the cell's energy in eV above its own minimum, of Sr_Hf–Ta_Hf(+1) | of Sr_Hf–Ta_Hf(0). Brackets mark a point that the curve leaves out, as one charge's electrons are changing their state there or before it, and a dash one that wasn't obtained.", "points": ["-0.50 | -3.53 | 2.651 | –", "-0.39 | -2.76 | 1.443 | –", "-0.28 | -1.95 | 0.633 | –", "-0.18 | -1.24 | 0.228 | (4.272)", "0.00 | 0.00 | 0.000 | (3.958)", "0.20 | 1.41 | 0.202 | 2.552", "0.40 | 2.82 | 0.662 | 1.360", "0.60 | 4.23 | 1.206 | 0.574", "0.80 | 5.64 | 1.678 | 0.138", "1.00 | 7.04 | (1.995) | 0.000", "1.20 | 8.45 | (2.217) | 0.130", "1.43 | 10.08 | (2.539) | 0.587", "1.67 | 11.78 | – | 1.438", "1.89 | 13.29 | – | 2.681"]}, "host_crystal": {"primitive_cell_Å": ["0.0000 5.0511 0.0000", "-0.0077 0.0000 5.0781", "5.2654 0.0000 -0.0080"], "supercell_matrix": [[-2, 1, -1], [1, -2, -1], [-1, -2, 1]], "nearest_image_Å": 12.5, "means_over_directions_in_r²SCAN": {"optical_permittivity": 4.88, "static_permittivity": 23.6, "mean_longitudinal_optical_phonon_meV": 83}, "masses_of_one_band_and_valley_in_HSE06": {"electron": {"density_of_states": 1.8, "harmonic_mean": 1.8}, "hole": {"density_of_states": 2.5, "harmonic_mean": 1.7}}}, "notes_on_the_results": {"notes_with_values_in_HSE06_unless_they_name_another_method": ["At the other charge's structure Sr_Hf–Ta_Hf(+1) has a lower electronic state than the one whose values are given: by 0.41 eV in r²SCAN (net spin 2 μB).", "Sr_Hf–Ta_Hf(0) is never the lowest charge (a negative U), by at least 0.18 eV: +1 and -1 are equal at 1.10 eV from the valence band's edge.", "When the lowest Sr_Hf–Ta_Hf(+1) was given an electron, it relaxed to a state 3.51 eV above the lowest Sr_Hf–Ta_Hf(0).", "In r²SCAN the relaxation energy of Sr_Hf–Ta_Hf(+1) is from a calculated point that the curves leave out, where the carrier has partly spread. The extended curve passes above it, at 1.37 eV, since the spreading lowers that point and the extension can overshoot."]}, "run_times": ["HSE06 relaxation and search for lower electronic states in our DFT code, 4 runs (144 atoms): 32 to 60 s each on one H100.", "HSE06 in our DFT code: both charges' relaxations, the points of both curves, and the searches for lower electronic states (144 atoms): 291 s on one H100.", "HSE06 relaxation of the perfect supercell, and band edges in the primitive cell, in our DFT code (144 atoms): 24 s on one H200.", "DD-r²SCAN in our DFT code: both charges' relaxations, the points of both curves, and the searches for lower electronic states (144 atoms): 396 s on one H100.", "DD-r²SCAN relaxation of the perfect supercell, and band edges in the primitive cell, in our DFT code (144 atoms): 24 s on one H200.", "HISS in our DFT code: both charges' relaxations, the points of both curves, and the searches for lower electronic states (144 atoms): 395 s on one H100.", "HISS relaxation of the perfect supercell, and band edges in the primitive cell, in our DFT code (144 atoms): 34 s on one H200.", "r²SCAN in our DFT code: both charges' relaxations, the points of both curves, and the searches for lower electronic states (144 atoms): 1,353 s on 32 vCPUs (AMD EPYC 9755).", "r²SCAN relaxation of the perfect supercell, and band edges in the primitive cell, in our DFT code (144 atoms): 17 s on 32 vCPUs (AMD EPYC)."]}